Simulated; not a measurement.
{"formula": "Mg7SiN6", "space_group": "Ibam", "property": "large polarons", "method": {"name": "r²SCAN, by Fröhlich's model and Feynman's solution of it, from the band masses, the Born charges and the vibrations at Γ", "program": "dft", "known_error": "In our tests on six simple semiconductors and halides, the electrons' coupling lay within 20% of the value that follows from measurements in five (listed by Devreese, arXiv:cond-mat/0004497) and was half of it in CuCl (whose measured phonon we took from memory), and holes, edges of d or f bands and compounds of Pb, Bi or Po weren't tested."}, "notes": ["Masses are in electron masses, at the polar phonons' energy from each band edge, and α is the Fröhlich coupling. The model leaves out short-range forces, which can trap a carrier whatever its α.", "Here k is in the reciprocal vectors of the cell that is given.", "The remaining notes are on the crystal's structure and ground state.", "The gap in r²SCAN is typically 20 to 30% too narrow, by our tests."], "values": {"electron_frohlich_coupling": 0.928, "electron_polaron_binding_meV": 72, "electron_polaron_mass_m_e": 0.34, "hole_frohlich_coupling": 1.97, "hole_polaron_binding_meV": 155, "hole_polaron_mass_m_e": 2.0, "mean_longitudinal_polar_phonon_meV": 76}, "structure": {"cell": {"a": 5.448, "b": 10.198, "c": 11.398}, "sites": [["Mg", "4a", 0, 0, 0.25], ["Mg", "8j", 0.2174, 0.0427, 0], ["Mg", "16k", 0.1057, 0.2712, 0.1202], ["Si", "4b", 0.5, 0, 0.25], ["N", "8j", 0.1291, 0.8449, 0], ["N", "16k", 0.1938, 0.3945, 0.3279]], "relaxed_in": "r²SCAN", "starting_structure": "a calculated one from the Alexandria database"}, "ground_state": {"method": "r²SCAN", "program": "dft", "energy_above_hull_meV_per_atom": 83, "magnetic_order": "none"}, "notes_on_the_results": {"notes": ["ε∞ is 4.84 and ε₀ is 13.0, and 1/ε∞ − 1/ε₀, as a mean over directions, is 0.129. The longitudinal polar modes that screen most lie between 38 and 114 meV.", "Electrons, at Γ: the conductivity mass is 0.29, and α uses ⟨√m⟩² = 0.28. Summed over the polar modes, α is 0.93, and with a mean phonon of 76 meV the length √(ħ/2mω) is 13.3 Å. The polaron is bound by 71.6 meV, and its mass is 0.34.", "Holes, at the zone-boundary point k = (0, 0, 1): the conductivity mass is 1.4, and α uses ⟨√m⟩² = 1.3. Summed over the polar modes, α is 1.97, and with a mean phonon of 76 meV the length √(ħ/2mω) is 6.2 Å. The polaron is bound by 155 meV, and its mass is 2.0.", "Each band within 0.12 eV of an edge is calculated out to 0.4 Å⁻¹ from it, and interpolated smoothly between the calculated directions. The conductivity mass is from the carriers' mean squared speed in those bands, by Boltzmann's weights. Their kT is set to two fifths of the phonons' energy, so that a parabolic band's current would be carried at that energy.", "For the coupling and the range of masses, a band is taken as a parabola in each direction, which understates α and the polaron's mass where it flattens further out. Where it doesn't reach the phonons' energy, the parabola is fitted where it comes nearest to that, and is rough. In the coupling, a split-off band counts by its Boltzmann factor at 300 K, or is left out if it's over 0.04 eV away and flat in some direction. A polaron's mass is the conductivity mass times the factor that Feynman's whole solution gives for the ellipsoid that best fits its band."]}, "run_times": {"this_property": ["r²SCAN DFPT Γ-point phonons, permittivity and Born charges with their ground state (28 atoms, 45 k-points, further k-points of its own for the field's response): 60 s on 16 vCPUs (AMD EPYC).", "r²SCAN single point with band energies, 4 runs (28 atoms, 45 k-points): from 4 s (bands at 16 k-points) to 11 s (bands at 56 k-points) on 16 vCPUs (AMD EPYC), summing to 34 s.", "Together these used 25 vCPU-minutes."]}}